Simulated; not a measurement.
{"formula": "Pd2ZrAl", "space_group": "R-3m", "property": "optical response and colour of a metal", "method": {"name": "r²SCAN", "program": "dft", "known_error": "In our tests on 21 metals, its reflectance near 633 nm missed the measured one by 4 percentage points in the median, but by 19 to 28 in copper, TiN and AuAl₂, and in an earlier test by 38 in VN."}, "notes": ["The spectrum is that of independent particles, without local fields or spin–orbit coupling. The free electrons' damping isn't calculated, but taken as 0.1 eV. The transitions between bands are smeared by 0.1 eV, and their lifetimes, which would smooth peaks and dips, are left out.", "A reflectance is a flat surface's at normal incidence, and the colour is that of its mirror reflection in daylight. They and ε are means over polarisations. The film is free-standing and has that mean ε, and the sunlight is AM1.5G. The sphere is far smaller than the wavelength, and a value for a range is a mean over photon energy. The dip is the lowest clear local minimum from 390 to 750 nm, and its place is only rough.", "The lowest plasmon is taken as the first energy at which ε₁ rises through zero with an ε₂ under 2, or under 5 if that zero is sharp. The strongest peak of energy loss can lie far higher. Over 8 eV ε₁ often grazes zero, so the plasmon can be many eV wide, and another zero could have counted. Its energy hasn't been tested against measurement."], "caution": "The crystal's structure or ground state is in some doubt; see the notes after the results.", "structure": {"cell": {"a": 4.461, "c": 11.574}, "sites": [["Pd", "6c", 0, 0, 0.2372], ["Zr", "3a", 0, 0, 0], ["Al", "3b", 0, 0, 0.5]], "relaxed_in": "r²SCAN", "starting_structure": "a calculated one from the Alexandria database"}, "values": {"unscreened_plasma_energy_of_free_electrons_eV": 5.18, "polarisation_of_plasmon_and_onset": "none, as they are those of the mean ε", "lowest_plasmon_eV": 13.49, "interband_onset_eV": null, "reflectance_percent": {"450 nm": 38, "550 nm": 40, "633 nm": 42, "650 nm": 43}, "permittivity_at_633_nm": {"ε1": 0.91, "ε2": 11}, "dip_in_reflectance": {"wavelength_nm": 390, "reflectance_percent": 35}, "interband_ε2": {"0.5 eV": 32, "0.75 eV": 41, "1 eV": 25, "1.25 eV": 18, "1.5 eV": 12, "2 eV": 10, "3 eV": 9.8, "5 eV": 12}, "colour_CIELAB": {"L*": 70, "a*": 0, "b*": 3, "C*": 3}, "sunlight_absorbed_by_an_opaque_piece_percent": 46, "daylight_through_a_10_nm_film_percent": 38, "width_of_hyperbolic_range_eV": 0.0, "absorption_of_a_small_sphere_in_water_um2_per_um3": {"400 to 700 nm": 18, "700 to 1350 nm": 8.6}, "mean_interband_ε2_from_800_to_2500_nm": 26}, "ground_state": {"method": "r²SCAN", "program": "dft", "energy_above_hull_meV_per_atom": 22, "magnetic_order": "none"}, "notes_on_the_results": {"notes": ["The mean ε₁ first rises through zero at 1.87 eV, but with an ε₂ of 11 that is too damped to count as a plasmon. The lowest zero that is sharp, or has little loss, is the plasmon at 13.49 eV.", "Up to 8 eV, the mean ε₂ of the transitions between bands has local peaks of 44 at 0.7 eV and 14 at 3.8 eV. It is already over 1 at 0.3 eV, the lowest energy that is looked at, so no onset is given. A clear window, in which it stays under 1 just above the plasmon, is looked for only where the plasmon lies under 5 eV.", "At 633 nm, by axis, ε is 1.9 + 11i across c and −1.0 + 11i along c. Depending on the polarisation, it reflects 40% across c and 45% along c, a contrast of 5 points.", "The absorption of a small sphere of it in water has no strong, clear peak between 0.5 and 5 eV, but rises to 39 μm² per μm³ by 5 eV. The sphere's plasmon needs ε₁ near −3.5 and a small ε₂.", "From 1.78 eV to 2.03 eV, ε₁ is negative for one polarisation and positive for another, and that is the widest of several such stretches. But to count as hyperbolic it has to be larger in size than ε₂ in both, and no such range is 0.05 eV wide. Within that stretch it comes nearest at 1.92 eV, where ε is 1.7 + 11i across c and −1.7 + 11i along c.", "The remaining notes are on the crystal's structure and ground state.", "The crystal lies 22 meV per atom above another structure of this formula, one from OQMD in space group P6_3/mmc."]}, "run_times": {"this_property": ["r²SCAN single point with independent-particle optics (4 atoms, 1,024 k-points, 63 bands, k·p interpolation between the k-points): 81 s on 4 vCPUs (Intel Xeon)."]}}